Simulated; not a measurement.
{"formula": "MnMoF6", "space_group": "P-1", "property": "lattice thermal conductivity", "of": {"temperature_K": 600}, "method": {"name": "the phonons' Boltzmann equation with three-phonon, four-phonon and isotope scattering but none by spins, and wave-like tunnelling between branches, on forces from r²SCAN+U", "program": "The DFT code, phono3py 4.13 and FourPhonon 1.3, with our own scripts for the force constants", "known_error": "Our test against measurement left out runs that failed such a check."}, "notes": ["The crystal is taken as perfectly ordered, and any mixing of its elements on one kind of site, as in a solid solution, would usually lower the conductivity, and greatly if their masses differ widely.", "The forces are those of the antiferromagnetic state that was calculated, at 0 K. Heat that the spins carry is left out, and so is their scattering of phonons. That scattering would lower the lattice's part, above all where the spins are disordered. In our test at 300 K, MnF₂, MnO and MnTe, and NiO and Fe₂O₃ with a U, came out at 0.7 to 1.4 times their measured conductivities, but Cr₂O₃ at 3.4 times.", "An element's sites are numbered in the order in which the structure lists them.", "Wavevectors q are in the reciprocal axes of the conventional cell.", "The remaining notes are on the crystal's structure and ground state.", "The gap in r²SCAN+U may be too narrow, but a U on Mo or W can also open a gap in a crystal that is really a metal.", "r²SCAN+U can choose the wrong magnetic order, or give one to a crystal that really has none.", "With a U, an order of the d orbitals can distort a crystal far more than it really does."], "caution": "Some of these results are doubtful; see the notes after them.", "structure": {"cell": {"a": 5.189, "b": 5.231, "c": 5.658, "alpha": 62.96, "beta": 62.72, "gamma": 60.74}, "sites": [["Mn", "1a", 0, 0, 0], ["Mo", "1h", 0.5, 0.5, 0.5], ["F", "2i", 0.1377, 0.7321, 0.7412], ["F", "2i", 0.2565, 0.614, 0.2659], ["F", "2i", 0.3822, 0.1266, 0.7461]], "relaxed_in": "r²SCAN+U (U = 1.7 eV on Mn and 2.7 eV on Mo)", "starting_structure": "a calculated one from the Open Quantum Materials Database"}, "values": {"conductivity_W_per_m_K": null}, "ground_state": {"method": "r²SCAN+U", "program": "dft", "energy_above_hull_meV_per_atom": 0, "magnetic_order": "antiferromagnetic", "kind_of_order_is_decided_in_this_method": false}, "notes_on_the_results": {"notes": ["The conductivity isn't settled, since the fitted force constants miss the cubic forces by 28.4%, where the limit is 25%. That is a failure of the fit, which in a magnet or a metal can come of the electrons changing their state as the atoms move.", "In displacements as large as thermal motion's at 600 K the cubic forces are 32.3% of the harmonic ones, and we trust force constants of the lattice at rest only up to 30%. Its phonons' widths are on average 12.0% of their frequencies, where we trust this perturbation theory only up to 8%. The solution itself came to 1.72 W/(m K), as a mean over directions. That and the figures below may be far off, and count as no values. In our tests, crystals that were too anharmonic mostly came out at 0.4 to 0.9 times their measured conductivities, but CuI at 4 times. The force constants were fitted to the forces in 86 randomly displaced supercells, with Born charges found by perturbation theory with PBEsol+U, on the crystal as relaxed in that, with a U of 3.9 eV on Mn and 4.38 eV on Mo.", "By direction, the solution came to 1.55 W/(m K) along a, 1.66 along b and 1.80 along c, and its principal values are 1.48, 1.63 and 2.03. The lowest lies 23° from the normal to b and c.", "The heat capacity is 2.78 MJ/(m³ K). In displacements as large as classical thermal motion's, the cubic forces are 32% of the harmonic ones. The strongest bonds set that figure, which says little of a loosely held atom. Over all the modes, most of which carry little heat, the phonons' widths are on average 12.0% of their frequencies. Four-phonon collisions make 28% of the scattering of those that carry the heat.", "Half of the heat is carried by phonons below 56 cm⁻¹, and nine tenths below 271, in a spectrum that reaches 657. Half is carried by free paths of over 3.2 nm, in modes that hold 2.6% of the heat capacity. Half is carried by phonons that are faster than 2.7 km/s, and half by those that live longer than 1.2 ps. These medians follow whichever modes still carry the heat, so more scattering can raise them.", "By frequency, in steps of 50 cm⁻¹ from zero, the shares of the heat are 43, 33, 5, 4, 3, 4, 2, 0, 1 and 1%, with 4% above 500. By branch, counted from the lowest at each wavevector, the first 6 carry 30, 28, 18, 1, 1 and 3%, and the other 18 together 20%.", "These are the 8 modes with the largest shares of the heat on this mesh of 1,331 wavevectors, each with its number of equivalent wavevectors, its frequency, speed and lifetime, and their joint share: branch 3 at q = (0, 0, 1/11), ×2, 25 cm⁻¹, 4.0 km/s, 11 ps, 1.4%; branch 3 at q = (1/11, 0, 0), ×2, 24 cm⁻¹, 4.2 km/s, 8.4 ps, 1.3%; branch 3 at q = (1/11, 1/11, 1/11), ×2, 24 cm⁻¹, 3.6 km/s, 8.0 ps, 1.0%; branch 2 at q = (0, 1/11, 0), ×2, 19 cm⁻¹, 4.0 km/s, 6.7 ps, 1.0%; branch 3 at q = (0, 1/11, 0), ×2, 23 cm⁻¹, 3.6 km/s, 8.0 ps, 0.9%; branch 1 at q = (1/11, 0, 0), ×2, 15 cm⁻¹, 3.4 km/s, 8.6 ps, 0.9%; branch 1 at q = (1/11, 1/11, 1/11), ×2, 18 cm⁻¹, 3.7 km/s, 6.3 ps, 0.8%; branch 2 at q = (0, 0, 1/11), ×2, 19 cm⁻¹, 3.4 km/s, 7.4 ps, 0.7%. The modes nearest Γ also stand for the longer waves that the mesh misses, so their shares, and those of the lowest frequencies, depend on the mesh. The four-phonon rates are sampled at random, so the lifetime and share of a mode that is scattered mostly that way can be far off.", "It would be 28% higher without four-phonon scattering, the same with one isotope of each element, and 1% lower by relaxation times, which treat every collision as resisting the flow. Tunnelling between modes gives 35% of it, or 0.59 W/(m K), which is left out of the shares of the heat above. Our own correction for the longest sound waves, which phono3py's mesh samples poorly, gives 5% of the conductivity. In grains of 100 nm, whose walls scatter every phonon, it is 1.64 W/(m K), or 95% as much. That includes 0.59 W/(m K) of tunnelling, which was calculated again with the walls' scattering added to the modes' widths. Of the heat in those grains, tunnelling aside, half is carried below 59 cm⁻¹ and nine tenths below 280, and the lowest three branches carry 74%. With tunnelling, the conductivity within such a grain is 1.48 W/(m K) along a, 1.58 along b and 1.71 along c. Tunnelling isn't calculated again for the mean values without four-phonon scattering and with one isotope of each element, but is held at 0.59 W/(m K).", "By the fitted force constants, the lowest optical mode at Γ is 101 cm⁻¹, with 100% of its kinetic energy on F (55% on F1 and 33% on F2); and the lowest mode of the waves that double the cell, at q = (1/2, 0, 1/2), is 39 cm⁻¹, with 39% of its kinetic energy on Mo, 34% on F (18% on F3 and 14% on F1) and 27% on Mn. Under 40 cm⁻¹ the fit can be off by tens of cm⁻¹, and can hide a weak instability. A mode can be low because its atoms are heavy, so these shares needn't show which atom is held most loosely.", "At 600 K its phonons are strongly damped. Heat then also shifts their frequencies, which is left out, and can change the value by a third or more.", "A separate calculation of its harmonic spectrum, by frozen waves, found no imaginary mode at its own wavevectors.", "The remaining notes are on the crystal's structure and ground state.", "The crystal's relaxation began in space group Fm-3m with 8 atoms in the primitive cell, and didn't keep that symmetry.", "The magnetic order is undecided, since the order that was lowest in rougher runs has no final run on this structure.", "The pattern of the opposed spins is in doubt, since the order that was lowest in rougher runs seems to lack a change of structure by which the ground state gained."]}, "run_times": {"this_property": ["Drawing of randomly displaced supercells: 2 s on 4 vCPUs (AMD EPYC).", "r²SCAN+U single point, 89 runs (spin-polarised): from 30 s (48 atoms, 12 k-points) to 8.1 min (80 atoms, 12 k-points) on 16 vCPUs (AMD EPYC), summing to 2.7 h.", "r²SCAN+U single point (64 atoms, 2×2×2 k-mesh, spin-polarised): 89 s on 32 vCPUs (AMD EPYC).", "PBEsol+U single point, 4 runs (16 atoms, spin-polarised): from 12 s (24 k-points, light settings) to 17 s (48 k-points) on 4 vCPUs (AMD EPYC), summing to 59 s.", "PBEsol+U single point (16 atoms, 168 k-points, spin-polarised): 17 s on 16 vCPUs (AMD EPYC).", "PBEsol+U search for the lowest filling of the orbitals, 2 runs (16 atoms, 12 k-points, spin-polarised, light settings): 8 to 39 s each on 4 vCPUs (AMD EPYC).", "PBEsol+U relaxation (16 atoms, 48 k-points, spin-polarised, 14 steps): 30 s on 16 vCPUs (AMD EPYC).", "PBEsol+U single point with band energies, 2 runs (16 atoms, 168 k-points, spin-polarised): 16 s (bands at 100 k-points) and 34 s (bands at 146 k-points) on 16 vCPUs (AMD EPYC).", "PBEsol+U DFPT permittivity and Born charges with their ground state (16 atoms, 64 k-points, further k-points of its own for the field's response, spin-polarised): 93 s on 16 vCPUs (AMD EPYC).", "phono3py and FourPhonon, phonon Boltzmann transport with three-phonon scattering and randomly sampled four-phonon processes, after a fit of force constants to given forces (8 atoms, 1,331 three-phonon q-points): 8.5 min on 16 vCPUs (AMD EPYC).", "Together these used 47 vCPU-hours."]}}